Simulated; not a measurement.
{"formula": "Cs2TcI5Br", "space_group": "I4mm", "property": "refractive index and optical absorption", "method": {"name": "r²SCAN+rVV10 by independent particles, moved to HSE06's gap, without excitons, local fields, phonons or spin–orbit coupling", "program": "dft", "known_error": "We have no test on magnets, and in our tests on 54 other crystals with direct gaps over 1.2 eV, it missed the refractive index measured below the gap by 3% on average."}, "notes": ["In a magnet one shift for all transitions is crude, and those within an ion's own shell, which colour many such crystals, are missing. Its magnetic order, with its orbitals, has less symmetry than the given structure, and so adds to any difference between polarisations. Domains, or warmth, would average that part out. If p, d or f levels of I form a band edge, spin–orbit coupling mixes them, which can brighten a weak or forbidden transition, though not one that parity forbids, and can shrink the spread between polarisations.", "Spin–orbit coupling, which is left out, may change the gap and this spectrum.", "The onsets share the error of HSE06's gap. In our one test on a magnet of a 4d or 5d metal HSE06's gap was about 2 eV wider than the measured one, and in 44 magnetic insulators of 3d metals it missed by 0.7 eV on average.", "The remaining notes are on the crystal's structure and ground state.", "Without a U, the gap in r²SCAN+rVV10 of a compound with moments on an open d shell can be several times too narrow.", "With spin–orbit coupling a gap in r²SCAN+rVV10 is usually too narrow, so it needn't be nearer the real one than the gap without.", "r²SCAN+rVV10 can choose the wrong magnetic order, or give one to a crystal that really has none."], "caution": "Some of these results are doubtful; see the notes after them.", "values": {"refractive_index_at_long_wavelengths": 2.26, "electronic_permittivity": 5.1, "refractive_index_at_589_nm": 2.72, "refractive_index_at_589_nm_by_polarisation": {"across c": 2.8, "along c": 2.54}, "birefringence_at_long_wavelengths": 0.084, "birefringence_at_589_nm": 0.261, "abbe_number": null, "onset_of_direct_absorption_at_1_per_μm_eV": 2.12, "onset_above_band_gap_eV": 0.27, "onset_of_direct_absorption_at_10_per_μm_eV": 2.33, "direct_absorption_at_589_nm_per_μm": 0.94, "efficiency_of_an_ideal_solar_cell_0.5_μm_thick_by_direct_absorption_percent": 19.1}, "structure": {"cell": {"a": 7.991, "c": 11.266}, "sites": [["Cs", "4b", 0, 0.5, 0], ["Tc", "2a", 0, 0, 0.248], ["I", "2a", 0, 0, 0.4904], ["I", "8c", 0.2429, 0.2429, 0.2497], ["Br", "2a", 0, 0, 0.0226]], "relaxed_in": "r²SCAN+rVV10", "starting_structure": "a calculated one from the Alexandria database"}, "ground_state": {"method": "r²SCAN+rVV10", "program": "dft", "energy_above_hull_meV_per_atom": 6, "magnetic_order": "antiferromagnetic"}, "notes_on_the_results": {"notes": ["Every transition is moved up by 0.71 eV, which makes the least direct gap 1.85 eV, as in HSE06. That is also its band gap.", "The transition across r²SCAN+rVV10's least direct gap is forbidden or nearly so: its Kane energy 2|p|²/m is under 0.01 eV. The first transition at that point whose mean Kane energy is 1 eV or more lies 1.24 eV higher.", "Some polarisation reaches 1 per μm at 1.96 eV, and at 2.17 eV all of them do, a spread of 0.21 eV. By axis, it is first reached at 2.16 eV across c and 1.96 eV along c.", "Up to 9 eV, the mean ε₂, smoothed by 0.1 eV, has 6 peaks, of which the lowest in energy and the most prominent are 4.5 at 2.5 eV, 4.9 at 3.2 eV, 3.7 at 5.0 eV and 5.3 at 7.6 eV.", "Light of 589 nm lies above the direct gap, so the index there is the real part of a complex one, which we haven't tested and which can change fast with the wavelength. The mean index rises by 0.0332 from 656 to 486 nm, for an Abbe number of 51.9, which doesn't count, since the crystal absorbs at or near those wavelengths.", "Sunlight (AM1.5G) offers 18.3 mA/cm² above the band gap of 1.85 eV, of which a film 500 nm thick on a mirror, with no reflection at its front, absorbs 13.5. With only the radiative loss of a perfect absorber with that gap, a film's efficiency would be 19.1%.", "The order of its spins splits polarisations that the given structure makes alike, so the spread of the onsets is unsure, and the birefringence may owe something to that order."]}, "run_times": {"this_property": ["HSE06 single point with band energies (18 atoms, 16 k-points, bands at 3 k-points, spin-polarised): 95 s on 32 vCPUs (Intel Xeon).", "r²SCAN+rVV10 single point with independent-particle optics (18 atoms, 64 k-points, 255 bands, k·p interpolation between the k-points, spin-polarised): 3.9 min on 16 vCPUs (Intel Xeon).", "r²SCAN+rVV10 single point with independent-particle optics (18 atoms, 64 k-points, 1 k-point for the optics, 42 empty bands, spin-polarised): 1.9 min on 16 vCPUs (Intel Xeon).", "Together these used 2.4 vCPU-hours."]}}